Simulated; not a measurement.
{"formula": "CrZrVO6", "space_group": "P4_2nm", "property": "magnetic ordering temperature, exchange couplings and magnons", "method": {"name": "r²SCAN+U (U = 1 eV on Cr and 1 eV on V) fit to collinear orders' energies, with a classical Monte Carlo", "program": "The DFT code and UppASD 6.0.2", "known_error": "On oxides and fluorides with a U it was mostly too low, and came within a quarter of the measured ordering temperature for 7 of 9 in our first test but only 1 of 11 in a second, where it gave 0.1 to 2 times the measured one, and it was far too high for a ferromagnetic iodide."}, "notes": ["The couplings are from the energies of collinear orders, with the relaxed crystal held. 14 runs were made, in cells of up to 36 atoms. The k-meshes have 50 to 100 points.", "The Curie–Weiss temperature is much rougher than an ordering temperature, and can have the wrong sign where couplings compete.", "A coupling's neighbours are the number of such pairs that an atom of its first site has, on average.", "With the same couplings, quantum spins S would have mean-field and Curie–Weiss temperatures (S + 1)/S times as large as these classical ones.", "With a U the couplings and magnons may still be too strong. Classical spins order too low, which can hide that in the temperature.", "The remaining notes are on the crystal's structure and ground state.", "In our tests on oxides, the gap in r²SCAN with a U missed measured ones by 0.5 eV on average, and was about as often too wide as too narrow.", "r²SCAN+U can choose the wrong magnetic order, or give one to a crystal that really has none."], "values": {"curie_temperature_K": 39, "mean_field_temperature_K": 49, "curie_weiss_temperature_K": 49, "model_keeps_the_order": true, "magnon_bandwidth_meV": 14, "spin_wave_stiffness_meV_Å2": 42, "exchange_stiffness_pJ_per_m": 0.52, "mean_spins_with_what_they_induce_μB": {"Cr": 3.0}, "chief_couplings": [{"pair": "Cr–Cr", "distance_Å": 4.63, "neighbours": 4, "J_meV": 0.21}, {"pair": "Cr–Cr", "distance_Å": 5.58, "neighbours": 4, "J_meV": 2.08}, {"pair": "Cr–Cr", "distance_Å": 5.58, "neighbours": 4, "J_meV": 0.52}, {"pair": "Cr–Cr", "distance_Å": 6.55, "neighbours": 2, "J_meV": 0.65}, {"pair": "Cr–Cr", "distance_Å": 9.03, "neighbours": 2, "J_meV": 0.14}]}, "structure": {"cell": {"a": 4.633, "c": 9.026}, "sites": [["Cr", "2a", 0, 0, 0], ["Zr", "2a", 0, 0, 0.3293], ["V", "2a", 0, 0, 0.6629], ["O", "4c", 0.1824, 0.1824, 0.8293], ["O", "4c", 0.1965, 0.1965, 0.5198], ["O", "4c", 0.2086, 0.2086, 0.1618]], "relaxed_in": "r²SCAN+U (U = 1 eV on Cr and 1 eV on V)", "starting_structure": "a calculated one from the Alexandria database"}, "ground_state": {"method": "r²SCAN+U", "program": "dft", "energy_above_hull_meV_per_atom": 104, "magnetic_order": "ferromagnetic"}, "notes_on_the_results": {"notes": ["They are fitted to E = −Σ J e·e over pairs of unit vectors, so a positive J favours parallel spins. There are 5 couplings, out to 9.0 Å, which take in those of longer bonds. The fit has no separate term for 3 bonds within that reach, the shortest at 6.55 Å, so their couplings are either missing or taken in by others. The fit misses the energies by 0.04 meV per spin, where those energies span 10 meV per spin.", "All of one atom's couplings add up to: Cr +12.8 meV.", "In the model this order is stable against every small turn, so no spiral, canting or other order lies lower.", "The magnons are from linear spin-wave theory without anisotropy. Their stiffness is the geometric mean of three principal values that run from 31 to 78 meV Å²."]}, "run_times": {"this_property": ["r²SCAN+U single point, 2 runs (18 atoms, 100 k-points, spin-polarised): 27 to 36 s each on 4 vCPUs (AMD EPYC).", "r²SCAN+U single point, 12 runs (36 atoms, spin-polarised): from 18 s (75 k-points) to 40 s (60 k-points) on 16 vCPUs (AMD EPYC), summing to 5.5 min.", "UppASD, classical Heisenberg Monte Carlo temperature scan with the model's ground state and spin waves (2 spins and 16 couplings per cell, supercells of some thousands of spins): 26 s on 16 vCPUs (AMD EPYC).", "Together these used 99 vCPU-minutes."]}}